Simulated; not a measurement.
{"formula": "Cu4As", "space_group": "I4/m", "property": "Bader charges", "method": {"name": "r²SCAN, with Bader's analysis of the density", "program": "our DFT code", "known_error": "In our tests on over 100 crystals, our DFT code's and VASP's mean charges of an element differed by 0.01 e in the median, and by about 0.3 e at most, in perchlorates, where our DFT code's match a calculation with all the electrons."}, "notes": ["A Bader charge is not an oxidation state: in a salt it's usually smaller, and in an alloy it also counts how the atoms share the space.", "Our own script averages the atoms' charges, and gives any maximum of the density on a bond between two like atoms of a non-metal or metalloid to those atoms.", "Electrons between the atoms, as in an electride, count as an atom's unless the density has a maximum there."], "caution": "The crystal's structure or ground state is in some doubt; see the notes after the results.", "values": {"mean_charges_e": {"Cu": 0.1, "As": -0.41}, "mean_basin_volumes_Å3": {"Cu": 11.5, "As": 16.6}}, "structure": {"cell": {"a": 5.833, "c": 3.677}, "sites": [["Cu", "8h", 0.1921, 0.3962, 0], ["As", "2a", 0, 0, 0]], "relaxed_in": "r²SCAN", "starting_structure": "a calculated one from the Alexandria database"}, "ground_state": {"method": "r²SCAN", "program": "our DFT code", "energy_above_hull_meV_per_atom": 62, "magnetic_order": "none"}, "notes_on_the_results": {"notes": ["The remaining notes are on the crystal's structure and ground state.", "Learned potentials relaxed some other structures of this formula and put them higher, and DFT didn't calculate them, so one may still be lower."]}, "run_times": {"this_property": ["Our DFT code, r²SCAN single point with Bader charges (5 atoms, 1,296 k-points): 19 s on 4 vCPUs (AMD EPYC)."]}}